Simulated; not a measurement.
{"formula": "Ta3GeC", "space_group": "Cmcm", "property": "plasma frequency and Fermi velocity", "method": {"name": "r²SCAN", "program": "The DFT code and BoltzTraP2 26.3.1", "known_error": "In our tests on 28 metals, its plasma frequencies missed the measured ones by 13% in the median and were mostly too high, most of all in the magnets Fe and FeSn, at 1.7 and 2.6 times the measured."}, "notes": ["BoltzTraP2 interpolated the bands from 648 irreducible k-points. The sums over the Fermi surface are at 300 K, without spin–orbit coupling. The plasma frequency is Drude's, unscreened. All electrons are taken to have one mean free path λ, which isn't calculated. Correlations that make electrons heavier are left out."], "values": {"plasma_frequency_eV": 3.68, "rms_fermi_velocity_1e5_m_per_s": 4.57, "resistivity_times_mean_free_path_1e-16_ohm_m2": 18.4, "lowest_plasma_frequency_eV": 2.89, "highest_plasma_frequency_eV": 4.71, "resistivity_times_mean_free_path_along_best_axis_1e-16_ohm_m2": 13.1, "resistivity_times_mean_free_path_along_worst_axis_1e-16_ohm_m2": 23.6}, "structure": {"cell": {"a": 3.32, "b": 10.577, "c": 8.274}, "sites": [["Ta", "4c", 0, 0.0516, 0.25], ["Ta", "8f", 0, 0.3659, 0.0533], ["Ge", "4c", 0, 0.7428, 0.25], ["C", "4a", 0, 0, 0]], "relaxed_in": "r²SCAN", "starting_structure": "a calculated one from the Open Quantum Materials Database"}, "ground_state": {"method": "r²SCAN", "program": "dft", "energy_above_hull_meV_per_atom": 0, "magnetic_order": "none"}, "notes_on_the_results": {"notes": ["The plasma frequency is 4.71 eV along c, 3.18 along b and 2.89 along a, with a root mean square of 3.68. On their own k-mesh, these sums have 0.36 states per eV and atom at the Fermi level.", "The resistivity times λ is 13.1 × 10⁻¹⁶ Ω m² along c, 22.6 along a and 23.6 along b, with a harmonic mean of 18.4."]}, "run_times": {"this_property": ["r²SCAN single point with band energies, 5 runs (10 atoms, 288 k-points): from 9 s (bands at 114 k-points) to 15 s (bands at 320 k-points) on 16 vCPUs (AMD EPYC), summing to 65 s.", "BoltzTraP2, band interpolation and Boltzmann transport, 3 runs (10 atoms, 6 bands): from 5 s (114 irreducible k-points) to 7 s (648 irreducible k-points) on 4 vCPUs (AMD EPYC), summing to 17 s.", "Together these used 18 vCPU-minutes."]}}